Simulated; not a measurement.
{"formula": "FeSb2S4", "space_group": "Pnma", "property": "band gap", "method": {"name": "HSE06, without phonons or spin–orbit coupling, but for the values that name the coupling", "program": "dft", "known_error": "In our tests on 44 magnetic insulators of 3d metals, HSE06 missed the measured gap, mostly an edge of absorption, by 0.7 eV on average, and was usually too wide."}, "notes": ["Whether the gap is direct is judged in the zone of the magnetic cell, which is twice as large as the crystal's primitive cell and folds its bands.", "HSE06 can open a false gap in a magnetic chalcogenide, pnictide or intermetallic compound of V, Cr, Fe, Co or Ni that is really a metal, or make a real gap far too wide: in one of our tests three times the measured one.", "That is with the moments along c, and is only an estimate, since a magnet's band edges may be other states in the two methods.", "The remaining notes are on the crystal's structure and ground state.", "r²SCAN can choose the wrong magnetic order, or give one to a crystal that really has none."], "structure": {"cell": {"a": 11.589, "b": 3.753, "c": 14.387}, "sites": [["Fe", "4c", 0.1818, 0.25, 0.1656], ["Sb", "4c", 0.0386, 0.25, 0.6183], ["Sb", "4c", 0.3576, 0.25, 0.4392], ["S", "4c", 0.0737, 0.25, 0.3077], ["S", "4c", 0.201, 0.25, 0.7257], ["S", "4c", 0.2711, 0.25, 0.0081], ["S", "4c", 0.4506, 0.25, 0.5951]], "relaxed_in": "r²SCAN", "starting_structure": "a measured one from the Crystallography Open Database"}, "values": {"band_gap_eV": 1.75, "gap_type": "indirect", "least_direct_gap_eV": 1.82, "band_gap_with_spin_orbit_eV": 1.74}, "ground_state": {"method": "r²SCAN", "program": "dft", "energy_above_hull_meV_per_atom": 37, "band_gap_eV": 0.63, "band_gap_with_spin_orbit_eV": 0.62, "magnetic_order": "antiferromagnetic"}, "notes_on_the_results": {"notes": ["The gap with spin–orbit coupling is HSE06's, less the 0.01 eV that the coupling takes from the gap in r²SCAN on this structure."]}, "run_times": {"this_property": ["HSE06 single point with band energies (56 atoms, 4 k-points, bands at 2 k-points, spin-polarised): 2.0 min on 32 vCPUs (AMD EPYC)."]}}